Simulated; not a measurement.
{"material": "amorphous Al₀.₇Si₀.₃O₁.₆₅ on InAlAs₂", "family": "amorphous insulators on silicon, germanium and other cubic channels", "design": {"channel": "InAlAs2", "host": "Al", "guest": "Si", "share": 0.3, "nitrogen": 0}, "what": "one cell of amorphous Al₀.₇Si₀.₃O₁.₆₅", "formula": "Al32O76Si14", "method": "Quenched from the melt with the learned potential PET-MAD, which also gave the vibrations, and relaxed with its cell in r²SCAN (our DFT code). The gap with vibrations is from one snapshot, so its difference from the gap at rest is noisy. A gap is at Γ. It passes over one filled level for every 20 anions, and up to as many empty ones that are spread over fewer than ten atoms. Our DFT code is version 0.2.0, and VASP is version 6.6.1, in our patched build r10. PET-MAD gives forces in two ways, as the gradient of its energy and by a quicker direct prediction, which needn't agree with it. This cell was quenched with the gradient, and the glasses in the method's own check against measurements with the direct forces. The optical permittivity is from r²SCAN in VASP.", "check_against_measurements": {"summary": "This method failed its check, against internal photoemission from one group on 12 channels and photoemission from seven groups on silicon. Between channels, a change in the insulator's conduction edge over the channel's valence edge was 0.68 eV off (root mean square), where 0.5 was allowed and predicting no change gives 0.70. A change of insulator was 0.69 eV off for electrons, against 0.64, and 0.87 for holes, against 0.92. Without silica, both were about twice as far off as predicting no change. Against internal photoemission, the conduction edges of insulators other than silica lay 0.5 eV too low on silicon, on average, and 0.5 eV too high on germanium. Barriers for holes were 0.7 eV too high on average, and Al₂O₃'s and HfO₂'s on silicon 0.9 to 2.3 eV too high. Nine of the alloy channels weren't compared, SiGe among them. The channel's gap, which the barrier for electrons subtracts, is unchecked, as are the density, the permittivity and the bonds.", "properties": {}}, "caveats": ["By our own rule, a cell is partly crystallised if its cations' strongest Bragg peak is over half a perfect crystal's. Glassy ones have 0.15 to 0.4 of it, and some lie between.", "The hybrid's gaps of these glasses can miss those of real films by about 2 eV either way. Silica's is 9.9 eV against a measured 8.9 (Afanas'ev and Stesmans, 2000)."], "quench_ps": 14.4, "partly_crystallised": false, "density_g_cm3": 2.6, "optical_permittivity_zz": 2.389, "gap_ev": {"r2scan": 4.326, "hse06": 5.408, "dielectric_dependent_pbe0": 7.861, "dielectric_dependent_pbe0_with_vibrations": 7.407}, "cations": {"Al": {"anions_around": 4.281, "median_bond_angstrom": 1.787}, "Si": {"anions_around": 4.0, "median_bond_angstrom": 1.618}}, "largest_force_left_ev_angstrom": 0.03, "structure_from_learned_potential": {"lattice_angstrom": [[11.679, 0.0, 0.0], [0.0, 11.679, 0.0], [0.0, 0.0, 11.679]], "sites_fractional": [["Al", 0.4429, 0.8504, 0.419], ["Al", 0.5672, 0.572, 0.0056], ["O", 0.6228, 0.7825, 0.736], ["Al", 0.6525, 0.4295, 0.4754], ["O", 0.8652, 0.1516, 0.308], ["O", 0.4684, 0.1679, 0.9052], ["O", 0.7199, 0.7488, 0.3074], ["Si", 0.9851, 0.8511, 0.2401], ["Si", 0.9332, 0.8076, 0.7675], ["O", 0.7976, 0.3436, 0.8199], ["Al", 0.8583, 0.2571, 0.1969], ["O", 0.6301, 0.8404, 0.1222], ["Al", 0.674, 0.1219, 0.6257], ["O", 0.3312, 0.4628, 0.7419], ["O", 0.5421, 0.183, 0.5966], ["O", 0.6745, 0.9764, 0.6509], ["Al", 0.446, 0.5047, 0.4338], ["Si", 0.2704, 0.534, 0.6442], ["O", 0.8599, 0.8584, 0.1801], ["Si", 0.9353, 0.3476, 0.774], ["O", 0.9327, 0.2177, 0.0767], ["O", 0.8749, 0.1188, 0.884], ["O", 0.9299, 0.2597, 0.6601], ["O", 0.963, 0.4719, 0.7307], ["O", 0.4681, 0.5543, 0.897], ["Si", 0.6969, 0.7005, 0.8184], ["O", 0.2974, 0.1836, 0.0623], ["O", 0.3078, 0.7061, 0.1737], ["Al", 0.6813, 0.4274, 0.754], ["O", 0.6742, 0.2098, 0.9906], ["O", 0.4458, 0.9733, 0.7491], ["Al", 0.0391, 0.153, 0.614], ["Al", 0.7568, 0.2024, 0.8669], ["O", 0.72, 0.3087, 0.1795], ["O", 0.5279, 0.0593, 0.1159], ["Al", 0.7191, 0.862, 0.5575], ["O", 0.1988, 0.6393, 0.7007], ["O", 0.5354, 0.3689, 0.7783], ["Al", 0.5754, 0.0876, 0.9836], ["Al", 0.2025, 0.7872, 0.0965], ["O", 0.2592, 0.0049, 0.8896], ["O", 0.2574, 0.8489, 0.7464], ["O", 0.3487, 0.2182, 0.6991], ["Al", 0.4983, 0.2155, 0.4553], ["O", 0.0657, 0.0764, 0.7296], ["Al", 0.1098, 0.0048, 0.844], ["O", 0.6524, 0.1662, 0.7689], ["Si", 0.2189, 0.5294, 0.2997], ["O", 0.8097, 0.952, 0.4655], ["O", 0.5144, 0.6065, 0.139], ["O", 0.3661, 0.5342, 0.3029], ["O", 0.7684, 0.3691, 0.4068], ["O", 0.9675, 0.3681, 0.4753], ["Al", 0.7516, 0.0783, 0.3857], ["O", 0.1576, 0.2397, 0.5697], ["Al", 0.8751, 0.6821, 0.439], ["O", 0.6472, 0.4435, 0.008], ["O", 0.2541, 0.0408, 0.5899], ["O", 0.0721, 0.7717, 0.1752], ["Al", 0.4915, 0.2116, 0.7455], ["Al", 0.1163, 0.3677, 0.5019], ["Al", 0.9588, 0.9243, 0.5145], ["O", 0.15, 0.472, 0.6021], ["Al", 0.1569, 0.7434, 0.8156], ["O", 0.5991, 0.1413, 0.3675], ["Si", 0.635, 0.3232, 0.0743], ["Al", 0.2284, 0.0549, 0.0387], ["O", 0.4269, 0.8455, 0.9298], ["O", 0.8716, 0.5763, 0.3426], ["O", 0.0113, 0.2927, 0.8754], ["O", 0.9525, 0.371, 0.2386], ["O", 0.2316, 0.9324, 0.1105], ["O", 0.5883, 0.5634, 0.4487], ["O", 0.8195, 0.7663, 0.8351], ["O", 0.0324, 0.877, 0.8388], ["O", 0.104, 0.856, 0.5395], ["O", 0.0297, 0.9744, 0.2775], ["O", 0.9684, 0.7965, 0.3823], ["O", 0.1731, 0.6385, 0.3668], ["O", 0.5169, 0.3679, 0.4439], ["O", 0.1951, 0.7386, 0.9542], ["Al", 0.8927, 0.4373, 0.3564], ["O", 0.0144, 0.6936, 0.7598], ["Si", 0.289, 0.1719, 0.5834], ["Si", 0.4006, 0.2496, 0.0044], ["Si", 0.9773, 0.1797, 0.9552], ["O", 0.8952, 0.8655, 0.646], ["O", 0.36, 0.3574, 0.9293], ["Si", 0.4231, 0.4412, 0.84], ["Si", 0.3528, 0.9139, 0.8345], ["O", 0.328, 0.8166, 0.5033], ["O", 0.0855, 0.0915, 0.9703], ["O", 0.7717, 0.1676, 0.5235], ["O", 0.4991, 0.2957, 0.0941], ["O", 0.6938, 0.9792, 0.2752], ["O", 0.4802, 0.7205, 0.3339], ["O", 0.621, 0.9618, 0.9091], ["O", 0.1705, 0.4723, 0.1835], ["O", 0.9983, 0.6428, 0.5325], ["Al", 0.5866, 0.9254, 0.7619], ["Al", 0.0979, 0.7305, 0.4523], ["O", 0.6323, 0.7027, 0.9459], ["O", 0.5805, 0.8345, 0.4896], ["Si", 0.4205, 0.6542, 0.2252], ["O", 0.3547, 0.5474, 0.5391], ["Al", 0.566, 0.8391, 0.9914], ["O", 0.1057, 0.2093, 0.2894], ["Al", 0.6272, 0.7083, 0.416], ["Al", 0.1047, 0.3486, 0.2456], ["Al", 0.0443, 0.5791, 0.6631], ["Al", 0.548, 0.0351, 0.2599], ["O", 0.3517, 0.2052, 0.4656], ["O", 0.1806, 0.4123, 0.376], ["O", 0.7023, 0.5696, 0.7799], ["O", 0.7174, 0.3919, 0.61], ["O", 0.7556, 0.7162, 0.521], ["Al", 0.0127, 0.1066, 0.3363], ["Si", 0.7263, 0.8528, 0.2186], ["O", 0.004, 0.0728, 0.4905], ["Al", 0.2441, 0.8951, 0.5917], ["Al", 0.835, 0.3063, 0.5373], ["O", 0.443, 0.9658, 0.3316]]}, "structure_after_r2scan": {"lattice_angstrom": [[11.392, -0.038, -0.2], [-0.038, 11.868, 0.027], [-0.2, 0.027, 11.684]], "sites_fractional": [["Al", 0.438, 0.8568, 0.4144], ["Al", 0.5661, 0.5701, 0.0129], ["O", 0.6175, 0.7859, 0.7459], ["Al", 0.6778, 0.4518, 0.4562], ["O", 0.8679, 0.1415, 0.305], ["O", 0.4722, 0.1652, 0.9067], ["O", 0.7263, 0.7441, 0.315], ["Si", 0.9822, 0.8434, 0.2295], ["Si", 0.9287, 0.8036, 0.7813], ["O", 0.7991, 0.3505, 0.8158], ["Al", 0.8645, 0.2523, 0.2017], ["O", 0.6148, 0.8361, 0.1322], ["Al", 0.6768, 0.1187, 0.631], ["O", 0.333, 0.4558, 0.737], ["O", 0.552, 0.1955, 0.5974], ["O", 0.6737, 0.9762, 0.6557], ["Al", 0.4505, 0.5012, 0.4331], ["Si", 0.2735, 0.5308, 0.6401], ["O", 0.8503, 0.8574, 0.1715], ["Si", 0.9415, 0.3579, 0.777], ["O", 0.9442, 0.2234, 0.0817], ["O", 0.8792, 0.1338, 0.8818], ["O", 0.9415, 0.2661, 0.6685], ["O", 0.9665, 0.4818, 0.7358], ["O", 0.4639, 0.5462, 0.9026], ["Si", 0.6887, 0.6963, 0.8241], ["O", 0.299, 0.1793, 0.0587], ["O", 0.3048, 0.7087, 0.169], ["Al", 0.6822, 0.4326, 0.7423], ["O", 0.6793, 0.2167, 0.992], ["O", 0.4462, 0.9781, 0.7468], ["Al", 0.0416, 0.1596, 0.6118], ["Al", 0.7575, 0.2147, 0.8679], ["O", 0.7253, 0.3074, 0.1838], ["O", 0.5401, 0.0669, 0.1208], ["Al", 0.7264, 0.865, 0.5658], ["O", 0.2089, 0.6382, 0.6944], ["O", 0.5407, 0.3665, 0.7804], ["Al", 0.5841, 0.0881, 0.9874], ["Al", 0.2017, 0.7893, 0.0847], ["O", 0.2505, 0.0069, 0.875], ["O", 0.2544, 0.8511, 0.736], ["O", 0.353, 0.2108, 0.6988], ["Al", 0.5117, 0.2273, 0.4532], ["O", 0.0423, 0.0425, 0.6987], ["Al", 0.0916, 0.004, 0.8362], ["O", 0.6531, 0.1596, 0.7749], ["Si", 0.2166, 0.5278, 0.3009], ["O", 0.8211, 0.9537, 0.4782], ["O", 0.5141, 0.6054, 0.1447], ["O", 0.3658, 0.54, 0.3035], ["O", 0.7655, 0.3397, 0.4056], ["O", 0.9688, 0.364, 0.4806], ["Al", 0.7589, 0.0744, 0.3929], ["O", 0.1642, 0.2421, 0.5732], ["Al", 0.8557, 0.6818, 0.4266], ["O", 0.6519, 0.4472, 0.0178], ["O", 0.2546, 0.0425, 0.5799], ["O", 0.066, 0.7753, 0.1513], ["Al", 0.4983, 0.2123, 0.7472], ["Al", 0.1205, 0.3678, 0.5037], ["Al", 0.9642, 0.9491, 0.5587], ["O", 0.1461, 0.475, 0.6], ["Al", 0.1743, 0.7349, 0.8049], ["O", 0.6054, 0.1377, 0.3737], ["Si", 0.6388, 0.3256, 0.077], ["Al", 0.2302, 0.0536, 0.026], ["O", 0.4231, 0.8507, 0.9245], ["O", 0.8089, 0.5433, 0.3941], ["O", 0.0194, 0.3056, 0.8826], ["O", 0.952, 0.3748, 0.2456], ["O", 0.2327, 0.9319, 0.0955], ["O", 0.5854, 0.5729, 0.4512], ["O", 0.8214, 0.7447, 0.8449], ["O", 0.0103, 0.8849, 0.8598], ["O", 0.0909, 0.857, 0.5333], ["O", 0.0298, 0.9612, 0.28], ["O", 0.9637, 0.7627, 0.3493], ["O", 0.1666, 0.6339, 0.3651], ["O", 0.5324, 0.3753, 0.432], ["O", 0.2008, 0.7369, 0.9452], ["Al", 0.8842, 0.4232, 0.3639], ["O", 0.0242, 0.7053, 0.7522], ["Si", 0.2965, 0.1711, 0.5778], ["Si", 0.4025, 0.2455, 0.0013], ["Si", 0.9835, 0.1921, 0.958], ["O", 0.882, 0.8649, 0.6629], ["O", 0.3575, 0.3483, 0.9216], ["Si", 0.4251, 0.4347, 0.84], ["Si", 0.3494, 0.9197, 0.8266], ["O", 0.3191, 0.8199, 0.4936], ["O", 0.0881, 0.0995, 0.957], ["O", 0.7838, 0.1597, 0.5381], ["O", 0.5, 0.2979, 0.0931], ["O", 0.6929, 0.9703, 0.2876], ["O", 0.4793, 0.7302, 0.3313], ["O", 0.6248, 0.9601, 0.9174], ["O", 0.1688, 0.4676, 0.1846], ["O", 0.9906, 0.6428, 0.5241], ["Al", 0.5887, 0.9277, 0.7679], ["Al", 0.0877, 0.7306, 0.4435], ["O", 0.6271, 0.7008, 0.9518], ["O", 0.5789, 0.8429, 0.4905], ["Si", 0.4191, 0.6574, 0.2255], ["O", 0.3568, 0.54, 0.5358], ["Al", 0.5633, 0.8374, 0.9934], ["O", 0.104, 0.2051, 0.2852], ["Al", 0.6212, 0.7158, 0.4232], ["Al", 0.1068, 0.3443, 0.2474], ["Al", 0.0413, 0.5851, 0.6569], ["Al", 0.5486, 0.0365, 0.2647], ["O", 0.3602, 0.2119, 0.4646], ["O", 0.1848, 0.4098, 0.3782], ["O", 0.6856, 0.5704, 0.7784], ["O", 0.7281, 0.404, 0.6024], ["O", 0.7535, 0.7231, 0.5264], ["Al", 0.0191, 0.0949, 0.3336], ["Si", 0.7213, 0.8498, 0.2242], ["O", 0.0102, 0.0815, 0.4876], ["Al", 0.238, 0.8987, 0.5812], ["Al", 0.8335, 0.3019, 0.5424], ["O", 0.4356, 0.9707, 0.3275]]}, "run_times": ["r²SCAN and HSE06 on the channel's crystal in our DFT code (8 atoms): 322 s on 16 vCPUs (Intel Xeon).", "melt and quench of the insulator on the channel with PET-MAD, 10 runs (267 atoms): 872 to 1,167 s each on 16 vCPUs (AMD EPYC, Intel Xeon).", "r²SCAN relaxation of the stack in our DFT code, 10 runs (267 atoms): 198 to 991 s each on 16 vCPUs (AMD EPYC, Intel Xeon).", "melt, quench and vibrations of the glass with PET-MAD, on its energy's gradient, 6 runs (122 atoms): 3,114 to 6,176 s each on 4 vCPUs (AMD EPYC, Intel Xeon).", "r²SCAN relaxation of the glass in our DFT code, 6 runs (122 atoms): 150 to 490 s each on 16 vCPUs (AMD EPYC, Intel Xeon).", "levels of the glass in our DFT code, once with HSE06 and twice with dielectric-dependent PBE0, 6 runs (122 atoms): 171 to 415 s each on 16 vCPUs (AMD EPYC, Intel Xeon)."]}